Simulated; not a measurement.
{"formula": "BeSiN2", "space_group": "Pna2_1", "property": "the elastic constants, and the bulk, shear and Young's moduli, in HSE06+D3", "method": {"name": "small strains in HSE06, starting from the crystal as relaxed in HSE06+D3", "program": "dft", "run_in": "HSE06+D3", "as_run": ["The DFT code strained the relaxed crystal in HSE06+D3. Its stresses are corrected for a coarse k-mesh by runs of r²SCAN+rVV10."], "in_general": "The crystal is relaxed in HSE06, with D3 dispersion if its ground state is in HSE06+D3 or has layers, chains or molecules, and strained slightly along each independent direction, in its magnetic order. Each cell's atoms are relaxed on a coarse k-mesh, and r²SCAN's change of stress on a fine one corrects for that, except in magnetic, correlated or nearly gapless insulators. The moduli are Hill's means at 0 K. The DFT code relaxes the crystal and each strained cell's atoms, and gives the stresses. Our own scripts combine them and fit the constants."}, "notes": ["The DFT code strained the relaxed crystal in HSE06+D3. Its stresses are corrected for a coarse k-mesh by runs of r²SCAN+rVV10."], "structure": {"cell": {"a": 4.926, "b": 5.683, "c": 4.622}, "sites": [["Be", "4a", 0.0828, 0.1252, 0], ["Si", "4a", 0.0859, 0.625, -0.0007], ["N", "4a", 0.0834, 0.127, 0.3782], ["N", "4a", 0.0802, 0.6231, 0.3753]], "relaxed_in": "HSE06+D3", "starting_structure": "a measured one from the Crystallography Open Database"}, "values": {"bulk_modulus_in_HSE06+D3_in_GPa": 250, "shear_modulus_in_HSE06+D3_in_GPa": 192, "Young's_modulus_in_HSE06+D3_in_GPa": 460}, "notes_on_the_results": {"notes": ["Elastic constants in GPa (atoms relaxed under strains of about 1%, x along a and y in the plane of a and b): C₁₁ = 548, C₁₂ = 137, C₁₃ = 89.2, C₂₂ = 512, C₂₃ = 86.9, C₃₃ = 566, C₄₄ = 171, C₅₅ = 164, C₆₆ = 199.", "A polycrystal, by Hill's mean: bulk modulus 250 GPa, shear modulus 192 GPa, Young's modulus 460 GPa, Poisson's ratio 0.19.", "Held at HSE06+D3's lattice and not its own, and with its atoms relaxed, r²SCAN+rVV10 gives a bulk modulus of 263 GPa and a shear modulus of 194 GPa."]}, "run_times": {"this_calculation": ["r²SCAN+rVV10 relaxation in a fixed cell for the elastic constants, 7 runs (16 atoms, 150 k-points): from 9 s (3 steps) to 12 s (5 steps) on 16 vCPUs, summing to 71 s.", "HSE06+D3 relaxation in a fixed cell for the elastic constants, 6 runs (16 atoms, 36 k-points, 2 steps): 9 to 16 s each on 16 vCPUs, summing to 70 s.", "r²SCAN+rVV10 single point for the elastic constants, 12 runs (16 atoms): from 5 s (36 k-points) to 25 s (150 k-points) on 4 vCPUs (AMD EPYC), summing to 2.2 min.", "Together these used 47 vCPU-minutes."]}}